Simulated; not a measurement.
{"formula": "CsPbCrF6", "space_group": "Imma", "property": "relaxed structure and formation energy", "method": {"name": "r²SCAN+U (U = 1 eV on Cr)", "program": "dft", "known_error": "On oxides and halides with a U in our tests, it missed measured formation enthalpies by 0.03 eV per atom and volumes by 1% on average. Its competing phases and elements may have used any of our builds. Put on one zero, their energies agreed within 0.13 meV per atom in nine of ten, but about one magnetic run in fifty ended in another state."}, "notes": ["A learned potential took the relaxation's first steps, and DFT finished it. No distortion of lower symmetry was looked for, except any that an order of spins or orbitals brings, so the crystal may be unstable against one.", "The values with spin–orbit coupling rest on a further run, with no atom moved and the spins started along c. All the others leave it out. In our tests on four compounds of Pb, formation energies lay 0.12 eV per atom below measured enthalpies on average without the coupling, and 0.03 below with it.", "The hull is built from a list of measured and predicted phases of these elements, in the same method. Most of those were relaxed by a learned potential and then loosely by DFT, which in a few left the potential's cell as it was.", "The energies of the metals with a U, and of O₂, F₂ and Cl₂, each have a shift that is fitted to measured formation enthalpies.", "In our tests on fluorides of Cr and Co, the method favoured the metal's higher valence by about 0.2 eV per metal atom, which bears on the energy above the hull.", "A label such as F1 counts that element's sites, in the structure's order.", "The formation energy is relative to bcc Cs, fcc Pb, Cr's fitted energy and F₂'s fitted energy.", "Our list of phases has no other structure of this formula, so none was compared.", "In our tests on five chlorides and bromides, the gap in r²SCAN with a U was up to 1.5 eV too narrow. We have tested no fluoride, whose gap may be several eV too narrow.", "r²SCAN+U can choose the wrong magnetic order, or give one to a crystal that really has none."], "structure": {"cell": {"a": 7.504, "b": 8.174, "c": 10.475}, "sites": [["Cs", "4e", 0, 0.25, 0.598], ["Pb", "4a", 0, 0, 0], ["Cr", "4c", 0.25, 0.25, 0.25], ["F", "4e", 0, 0.25, 0.2036], ["F", "4e", 0, 0.25, 0.8821], ["F", "16j", 0.2223, 0.0857, 0.3771]], "relaxed_in": "r²SCAN+U (U = 1 eV on Cr)", "before_relaxation": {"source": "a calculated one from the Alexandria database", "space_group": "Imma", "cell": {"a": 7.688, "b": 8.276, "c": 10.676}, "sites": [["Cs", "4e", 0, 0.25, 0.5995], ["Pb", "4a", 0, 0, 0], ["Cr", "4c", 0.25, 0.25, 0.25], ["F", "4e", 0, 0.25, 0.2083], ["F", "4e", 0, 0.25, 0.8832], ["F", "16j", 0.2266, 0.0847, 0.3777]]}}, "values": {"formation_energy_eV_per_atom": -2.931, "energy_above_hull_meV_per_atom": 9, "band_gap_eV": 3.42, "gap_is_direct": false, "least_direct_gap_eV": 3.5, "density_g_per_cm3": 5.23, "volume_Å3_per_atom": 17.85, "magnetic_order": "antiferromagnetic", "kind_of_order_is_decided_in_this_method": true, "net_moment_μB_per_formula_unit": 0.0, "formation_energy_with_spin_orbit_eV_per_atom": -2.888, "band_gap_with_spin_orbit_eV": 3.39, "dimensions_of_bonding": 3, "is_polar": false, "nearest_neighbours_Å": {"Cr–F": 1.9, "Pb–F": 2.39, "Cs–F": 2.98}, "neighbours": {"Cs": "11 F (9 at 2.98 to 3.22 and 2 at 3.76 Å) [1 more F at 4.13 Å]", "Pb": "6 F (2 at 2.39 and 4 at 2.55 Å) [PbF₆ octahedron, angles 70 to 110°; 2 more F at 2.95 Å]", "Cr": "6 F (4 at 1.90 and 2 at 1.94 Å) [CrF₆ octahedron, angles 86 to 94°]", "F1": "2 Cr at 1.94 Å (151° apart)", "F2": "2 Pb at 2.39 Å (118° apart) and 3 Cs (1 at 2.98 and 2 at 3.76 Å)", "F3": "1 Cr at 1.90 Å, 1 Pb at 2.55 Å (Cr–F–Pb 117°) and 2 Cs at 3.15 and 3.22 Å"}, "shortest_distances_of_other_pairs_Å": {"Cr–Cr": 3.75, "Pb–Cr": 3.81}, "lowest_mixture_of_other_formulas": [{"formula": "Pb2CrF7", "space_group": "P2_1/c", "share_of_atoms": 0.556, "formation_energy_eV_per_atom": -2.793, "structure_is_from": "the Materials Project"}, {"formula": "Cs2CrF5", "space_group": "P4/mmm", "share_of_atoms": 0.444, "formation_energy_eV_per_atom": -3.122, "structure_is_by_analogy": true}], "energy_above_that_mixture_meV_per_atom": 9}, "notes_on_the_results": {"notes": ["Through its 6 F, Pb shares corners with 2 Pb (Pb–F–Pb 118°) and 4 Cr. Through its 6 F, Cr shares corners with 4 Pb and 2 Cr (Cr–F–Cr 151°). That count leaves out Cs.", "Occupations of the d shells' natural orbitals, out of 1 for each spin, with U = 1 eV on Cr: Cr, majority 0.98, 0.97 × 2, 0.26, 0.22 and minority 0.21, 0.18, 0.10, 0.08 × 2.", "The band gap is indirect, from the zone-boundary point k = (0.5, 0, 0.5) to the zone-boundary point k = (0, 0, 1). The least direct gap lies at Γ. Here k is in the reciprocal axes of the conventional cell."]}, "run_times": {"relaxation_and_ground_state": ["The learned potential PET-OMat, first guess at the structure, which DFT may not use (18 atoms): 10 s on 4 vCPUs (AMD EPYC).", "r²SCAN+U single point, 5 runs (18 atoms): from 6 s (3×3×3 k-mesh, light settings) to 30 s (32 k-points, spin-polarised, light settings) on 4 vCPUs, summing to 1.8 min.", "r²SCAN+U single point, 7 runs (spin-polarised): from 9 s to 29 s (both of those: 18 atoms, 5×5×5 k-mesh) on 16 vCPUs, summing to 1.9 min.", "r²SCAN+U relaxation (18 atoms, 3×3×3 k-mesh, spin-polarised, 6 steps): 16 s on 16 vCPUs (Intel Xeon).", "r²SCAN+U single point with band energies, 4 runs (18 atoms, spin-polarised): from 13 s (5×5×5 k-mesh, bands at 63 k-points) to 30 s (5×5×5 k-mesh, bands at 30 k-points) on 16 vCPUs, summing to 87 s.", "r²SCAN+U+SOC single point with band energies (18 atoms, 3×3×3 k-mesh, bands at 11 k-points): 19 s on 16 vCPUs (AMD EPYC).", "Together these used 71 vCPU-minutes."]}}